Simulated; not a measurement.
{"formula": "Ti2Pd", "space_group": "I4/mmm", "property": "surface energy and work function", "of": {"face": "(0 0 1)", "terminations": ["Pd, with Ti at 1.63 Å beneath it as cut", "Ti, with Ti at 1.70 Å beneath it as cut"]}, "method": {"name": "r²SCAN on a slab", "program": "dft", "known_error": "In our r²SCAN tests, work functions were 0.2 eV too low on average and up to 0.7 (37 faces of 16 crystals), and five elements' mean surface energies within 21% of measurement; compounds' are untested."}, "notes": ["The surface stress is rough: in our test on one face of a metal, it went from 0.8 to 1.9 N/m with the mesh and the thickness.", "The cut breaks 41.6 Ti–Pd (2.73 Å) and 10.4 Ti–Ti (3.26 Å) bonds per nm², for the two new faces together.", "The slab's two sides differ, so its energy and stress are their means, and any pair of numbers is in the order of the terminations.", "The slab is bare and stoichiometric. A learned potential (PET-OMat) chose its cut and starting positions, from which r²SCAN relaxed it, with its middle held. A reconstruction may have been missed, and no other thickness was tried."], "structure": {"cell": {"a": 3.102, "c": 9.933}, "sites": [["Ti", "4e", 0, 0, 0.3359], ["Pd", "2a", 0, 0, 0]], "relaxed_in": "r²SCAN", "starting_structure": "a measured one from the Crystallography Open Database", "slab": {"atoms": 9, "thickness_A": 14.9, "surface_cell": {"a": 3.1, "b": 3.1, "gamma": 90.0}}}, "values": {"mean_surface_energy_J_per_m2": 1.97, "work_function_eV": [4.53, 3.51], "mean_tensile_surface_stress_averaged_over_directions_N_per_m": 2.3, "outer_atoms_move_out_from_slab_middle_A": [{"Pd": -0.17}, {"Ti": -0.02}]}, "ground_state": {"method": "r²SCAN", "program": "dft", "energy_above_hull_meV_per_atom": 0, "magnetic_order": "none"}, "notes_on_the_results": {"notes": ["Another cut of this face gives 1.96 J/m²."]}, "run_times": {"this_property": ["The learned potential PET-OMat, first guess at the structure, which DFT may not use (3 atoms): 8 s on 4 vCPUs (AMD EPYC).", "The learned potential PET-OMat, screening and relaxations of candidate slabs, 3 runs (at most 112 atoms): from 21 s (1 face) to 65 s (13 faces) on 16 vCPUs (Intel Xeon), summing to 1.8 min.", "r²SCAN relaxation in a fixed cell (9 atoms, 144 k-points, cell with vacuum, 4 steps): 1.9 min on 4 vCPUs (AMD EPYC).", "r²SCAN relaxation in a fixed cell, 3 runs (cell with vacuum): from 1.7 min (18 atoms, 72 k-points, 4 steps) to 2.8 min (21 atoms, 72 k-points, 4 steps) on 16 vCPUs (AMD EPYC), summing to 6.7 min.", "r²SCAN single point, 4 runs: from 39 s (3 atoms, 4,536 k-points) to 64 s (3 atoms, 4,176 k-points) on 4 vCPUs (Intel Xeon), summing to 3.8 min.", "r²SCAN single point, 4 runs: from 40 s (15 atoms, 180 k-points, cell with vacuum) to 56 s (21 atoms, 144 k-points, cell with vacuum) on 16 vCPUs, summing to 3.2 min.", "Together these used 3.5 vCPU-hours.", "These runs were for 4 cuts of its faces together."]}}